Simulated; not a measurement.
{"formula": "YNi2Sb", "space_group": "P6_3/mmc", "property": "plasma frequency and Fermi velocity", "method": {"name": "r²SCAN", "program": "The DFT code and BoltzTraP2 26.3.1", "known_error": "In our tests on 28 metals, its plasma frequencies missed the measured ones by 13% in the median and were mostly too high, most of all in the magnets Fe and FeSn, at 1.7 and 2.6 times the measured."}, "notes": ["BoltzTraP2 interpolated the bands from 728 irreducible k-points. The sums over the Fermi surface are at 300 K, without spin–orbit coupling. The plasma frequency is Drude's, unscreened. All electrons are taken to have one mean free path λ, which isn't calculated. Correlations that make electrons heavier are left out.", "These are the figures of the magnetic order that is given, and can change much with that order."], "caution": "The crystal's structure or ground state is in some doubt; see the notes after the results.", "structure": {"cell": {"a": 4.272, "c": 8.833}, "sites": [["Y", "2c", "1/3", "2/3", 0.25], ["Ni", "4f", "1/3", "2/3", 0.5819], ["Sb", "2a", 0, 0, 0]], "relaxed_in": "r²SCAN", "starting_structure": "a calculated one from the Alexandria database"}, "values": {"plasma_frequency_eV": 4.01, "rms_fermi_velocity_1e5_m_per_s": 5.03, "resistivity_times_mean_free_path_1e-16_ohm_m2": 16.9, "lowest_plasma_frequency_eV": 3.01, "highest_plasma_frequency_eV": 4.43, "resistivity_times_mean_free_path_along_best_axis_1e-16_ohm_m2": 14.2, "resistivity_times_mean_free_path_along_worst_axis_1e-16_ohm_m2": 27.2, "spin_polarisation_of_current_percent": 28}, "ground_state": {"method": "r²SCAN", "program": "dft", "energy_above_hull_meV_per_atom": 137, "magnetic_order": "ferromagnetic"}, "notes_on_the_results": {"notes": ["The plasma frequency is 4.43 eV in the ab plane and 3.01 along c, with a root mean square of 4.01.", "The resistivity times λ is 14.2 × 10⁻¹⁶ Ω m² in the ab plane and 27.2 along c, with a harmonic mean of 16.9.", "The mean plasma frequency is 3.22 eV for the majority spin and 2.40 eV for the minority spin, which add in squares. In these sums the two spins have 0.28 and 0.14 states per eV and atom, with root-mean-square velocities of 4.92 and 5.25 × 10⁵ m/s. With one relaxation time, the current's spin polarisation is 28%, in favour of the majority spin.", "The remaining notes are on the crystal's structure and ground state.", "DFT often gives a metal weak moments that the real one lacks, so this one's may not be real."]}, "run_times": {"this_property": ["r²SCAN single point with band energies, 7 runs (8 atoms, 864 k-points, spin-polarised): from 15 s (bands at 320 k-points) to 38 s (bands at 728 k-points) on 16 vCPUs, summing to 3.1 min.", "BoltzTraP2, band interpolation and Boltzmann transport, 4 runs (8 atoms, 12 bands): from 9 s (64 irreducible k-points) to 14 s (728 irreducible k-points) on 4 vCPUs (AMD EPYC), summing to 44 s.", "Together these used 53 vCPU-minutes."]}}